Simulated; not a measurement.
{"formula": "La2ScSnC", "space_group": "P4/mmm", "property": "plasma frequency and Fermi velocity", "method": {"name": "r²SCAN", "program": "The DFT code and BoltzTraP2 26.3.1", "known_error": "In our tests on 28 metals, its plasma frequencies missed the measured ones by 13% in the median and were mostly too high, most of all in the magnets Fe and FeSn, at 1.7 and 2.6 times the measured."}, "notes": ["BoltzTraP2 interpolated the bands from 165 irreducible k-points. The sums over the Fermi surface are at 300 K, without spin–orbit coupling. The plasma frequency is Drude's, unscreened. All electrons are taken to have one mean free path λ, which isn't calculated. Correlations that make electrons heavier are left out."], "structure": {"cell": {"a": 5.25, "c": 4.615}, "sites": [["La", "2e", 0, 0.5, 0.5], ["Sc", "1a", 0, 0, 0], ["Sn", "1c", 0.5, 0.5, 0], ["C", "1b", 0, 0, 0.5]], "relaxed_in": "r²SCAN", "starting_structure": "a calculated one from the Alexandria database"}, "values": {"plasma_frequency_eV": 2.82, "rms_fermi_velocity_1e5_m_per_s": 3.48, "resistivity_times_mean_free_path_1e-16_ohm_m2": 22.3, "lowest_plasma_frequency_eV": 2.69, "highest_plasma_frequency_eV": 3.05, "resistivity_times_mean_free_path_along_best_axis_1e-16_ohm_m2": 19.7, "resistivity_times_mean_free_path_along_worst_axis_1e-16_ohm_m2": 23.9}, "ground_state": {"method": "r²SCAN", "program": "dft", "energy_above_hull_meV_per_atom": 92, "magnetic_order": "none"}, "notes_on_the_results": {"notes": ["The plasma frequency is 2.69 eV in the ab plane and 3.05 along c, with a root mean square of 2.82. On their own k-mesh, these sums have 0.64 states per eV and atom at the Fermi level.", "The resistivity times λ is 23.9 × 10⁻¹⁶ Ω m² in the ab plane and 19.7 along c, with a harmonic mean of 22.3."]}, "run_times": {"this_property": ["r²SCAN single point with band energies, 3 runs (5 atoms, 360 k-points): from 10 s (bands at 70 k-points) to 20 s (bands at 320 k-points) on 4 vCPUs (AMD EPYC), summing to 43 s.", "BoltzTraP2, band interpolation and Boltzmann transport, 2 runs (5 atoms): 2 s (5 bands, 70 irreducible k-points) and 3 s (6 bands, 165 irreducible k-points) on 4 vCPUs (AMD EPYC).", "Together these used 3.2 vCPU-minutes."]}}